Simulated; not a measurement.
{"reaction": "[Cu(OH)₃(H₂O)] + H₂O + e⁻ ⇌ [Cu(OH)₃(H₂O)₂]⁻", "what": "Reduction of Cu(III) with only water's ligands, at a net charge of 0, to Cu(II), with no proton", "about": "An equilibrium in water at 25 °C and infinite dilution, of the sort that decides what wet etches, cleans and polishes dissolve and keep in solution. A complex here has one central atom, and is given in its lowest form found, with whatever number of bound waters that has. Ions and ligands are crossed to fill series, so many of these species would really precipitate, polymerise or react further, or form too slowly to be seen, and none of that is considered.", "series": ["Reduction of M(III) with only water's ligands, at a net charge of 0, to M(II), with no proton", "Reduction of Cu(III) with only water's ligands, at a net charge of q, to Cu(II), with no proton"], "method": {"solvent": "There are two models of the water, both inside a continuum. The fuller one gives each solute 12 explicit outer waters, beyond any that are bound to its centre. The other has no outer waters. The continuum has no hydrogen bonds, and hydrates small or highly charged ions too weakly, so without outer waters a reaction that neutralises charge is often too favourable by many powers of ten.", "structures": "The learned potential OrbMol-v2, with a cheap continuum and corrections from DFT, searched the number of bound waters, the donors, the protons' places, the shape and the conformation. The lowest forms were then relaxed in B3LYP-D4 by PySCF, in C-PCM water with SMD's radii, with def2-SVP on H to F, def2-TZVP on heavier atoms (less the main groups' f functions), and diffuse functions on N, chalcogens and halogens. They were ranked by their free energy in ωB97M-V, the main method, less 8 kJ/mol for each bound water, which is our estimate of its gain from outer waters. The lowest was given outer waters, as were any close second and any likely form with one or two more bound waters, which may last only among outer ones. The lowest of those was then taken, by that method and the potential's vibrations, or by DFT's own where those were in doubt. It's used in every method. The model with no outer waters uses the form from which that cluster was begun, which needn't be its own lowest. Except under its clusters, a species is described below as it is with no outer waters.", "outer_waters": "The learned potential searched about 250 arrangements of the outer waters on that form, and B3LYP-D4 relaxed the whole of the likeliest cluster in which the solute keeps its protons and ligands. Its vibrations are from one-sided differences of DFT's forces, less the potential's estimate of their anharmonic error. A solute X has the chemical potential of X(H₂O)₁₂, less that of (H₂O)₁₂ at a twelfth of the liquid's concentration. One minimum so stands for the liquid's many arrangements. Bound waters may come off as it relaxes, which leaves more than 12 outer ones, and those further ones are subtracted at water's own chemical potential. The solute's conformation isn't searched again among the waters, so it may keep an inner hydrogen bond that they would really open. A free ligand, or an ion with only water's ligands, usually has the mean of two or three independent searches. Any CCSD(T) value with outer waters is ωB97M-V's, plus what CCSD(T) changes in the reaction without them, in which each proton is for this counted as H₃O⁺ less H₂O. There is none if a species has another form among the waters.", "free_energies": "All methods share the terms for nuclear motion: a rigid rotor with B3LYP-D4's unscaled harmonic vibrations, from differences of its forces, with Grimme's free-rotor entropy for modes under about 100 cm⁻¹. Small imaginary wavenumbers, which waters' nearly free turns often give, count as real. The terms include the spin's multiplicity and the symmetry number, which for a complex and its clusters is that of its donors on the nearest ideal polyhedron, halved if it's chiral and its ligand isn't. A linear complex has the whole molecule's, if that is larger. Other forms, conformers and orbital degeneracy aren't counted. Solutes are at 1 mol/L, and water is the pure liquid.", "stand_ins": "So it searched again, with a closed-shell element standing in for the centre, for the forms and outer waters of [Cu(OH)₃(H₂O)]⁻. DFT relaxed both results with the real element, and the second was taken if it was clearly lower or a new form.", "energies": "Final energies are single points by PySCF, in the def2-TZVPD basis with density fitting, in SMD's continuum of water at 25 °C, with SMD18's radii for Br and I and at least 2 Å for each metal. Elements past Kr have def2's scalar-relativistic core potentials, and there is no other relativity, no spin–orbit coupling and no counterpoise correction. The second continuum is C-PCM, with 1.2 times the van der Waals radii (1.32 Å for H, and at least 2.4 Å for metals) and no surface tensions. The values in a vacuum are on the same structures. There most ions with two or more negative charges don't bind their last electrons, which only the basis holds in. Open shells are unrestricted. Several fillings of the centre's open shell were tried where its levels lie close.", "water": "With outer waters, a water molecule's chemical potential is the step from (H₂O)₁₂ to (H₂O)₁₃, by the means of about 16 searches of each. Without them, it's that of one molecule in the continuum, at 55.34 mol/L.", "protons": "With outer waters, the proton's chemical potential is calculated, as the step from (H₂O)₁₂ to H⁺(H₂O)₁₂. Without them it isn't calculated: its hydration free energy is −1112.5 kJ/mol, which Tissandier and colleagues derived from measurements (as given by Kelly, Cramer and Truhlar, J. Phys. Chem. B 111, 408).", "electrons": "The electron is at the standard hydrogen electrode, with H₂ gas at 1 bar calculated in the same method.", "properties": "Charges, spins and Wiberg's bond orders are of ωB97M-V's orbitals in SMD, in intrinsic atomic orbitals that are built on the free atoms' Hartree–Fock orbitals. The frontier levels are that calculation's too, where the lowest empty one is often a diffuse state, and the dipole is about the centre of mass.", "tests": "Of 464 species that were searched again with twice the starts, 13 came out over 14 kJ/mol lower with outer waters, which is 2.5 powers of ten in a constant, and 13 as much higher. The largest fall was 25 kJ/mol. Of 925 searches of outer waters on ions that had several, 1 ended over 25 kJ/mol above their middle one, or the lower of two. Such a stray is left out, but wouldn't be noticed in a complex with a ligand, which nearly always has only one. In 189 reactions with no outer waters, ωB97M-V/def2-QZVPPD was 2.9 kJ/mol from the main method on average (4.2% of their free energies' mean size). In 189 reactions with no outer waters, ωB97M-V by Psi4 was 0.9 kJ/mol from the main method on average (1.3% of their free energies' mean size).", "runs": "The runs below include those on rival forms, whose warnings needn't apply to the forms that are used."}, "results": [{"model": "with 12 outer waters", "equation": "[Cu(OH)₃(H₂O)] + H₂O + e⁻ ⇌ [Cu(OH)₃(H₂O)₂]⁻", "known_error": "Against 76 potentials that were measured, or follow from measured constants, ωB97M-V's values with 12 outer waters were 0.20 V off on average (34% of their mean size), with a mean error of +0.12. The other methods' average misses were: PBE0-D3(BJ) 0.19, r²SCAN-D4 0.31, CCSD(T) 0.08 (on 12). Between like-charged cases that differ only in the ion or the ligand, the 104 changes were off by 35% of their measured mean size, and 96% of the 83 of 0.2 V or more had the right sign. Within one oxidation state, the 46 changes were off by 14% of their measured mean size, and 100% of the 35 of 0.2 V or more had the right sign. The check of ωB97M-V, whose marks were 0.3 V, 50% and 85%, was passed. For the 5 with this case's charges, the mean error was +0.05, with a standard deviation of 0.33. For the 47 with only water's ligands, the mean error was +0.14, with a standard deviation of 0.27. Too few have this ion to give an error for those.", "scatter": "Independent searches of one solute's outer waters scatter by about 6 kJ/mol, which here is a standard deviation of about 0.06 in the value.", "standard potential against the hydrogen electrode, in V": {"ωB97M-V": 1.8, "PBE0-D3(BJ)": 1.67, "r²SCAN-D4": 1.07}, "agreement": "The 3 methods agree in sign, and span 0.73, or 41% of ωB97M-V's value. They share the structures and the model of the water, whose errors aren't in that spread."}, {"model": "with no outer waters", "equation": "[Cu(OH)₃(H₂O)] + e⁻ ⇌ [Cu(OH)₃(H₂O)]⁻", "known_error": "Against 76 potentials that were measured, or follow from measured constants, ωB97M-V's values with no outer waters were 0.47 V off on average (83% of their mean size), with a mean error of +0.43. The other methods' average misses were: PBE0-D3(BJ) 0.36, r²SCAN-D4 0.27, LC-ωPBE-D3(BJ) 0.44, CCSD(T) 0.29 (on 12). Between like-charged cases that differ only in the ion or the ligand, the 104 changes were off by 29% of their measured mean size, and 99% of the 83 of 0.2 V or more had the right sign. Within one oxidation state, the 46 changes were off by 18% of their measured mean size, and 100% of the 35 of 0.2 V or more had the right sign. The check of ωB97M-V, whose marks were 0.3 V, 50% and 85%, was missed. For the 5 with this case's charges, the mean error was +0.32, with a standard deviation of 0.23. For the 47 with only water's ligands, the mean error was +0.43, with a standard deviation of 0.37. Too few have this ion to give an error for those.", "standard potential against the hydrogen electrode, in V": {"ωB97M-V": 1.53, "PBE0-D3(BJ)": 1.2, "r²SCAN-D4": 0.63, "LC-ωPBE-D3(BJ)": 1.3}, "agreement": "The 4 methods agree in sign, and span 0.90, or 59% of ωB97M-V's value. They share the structures and the model of the water, whose errors aren't in that spread.", "in_another_continuum": {"ωB97M-V in C-PCM": 1.34}}], "free_energy's_parts_kJ_per_mol, with H₂ as the reductant": {"ωB97M-V energy in a vacuum": 1249.0, "ωB97M-V SMD solvation": -251.7, "the protons' cited hydration": -1112.5, "B3LYP-D4 nuclear motion, with spin and symmetry": -32.8, "total with no outer waters": -148.1, "ωB97M-V change to the model with outer waters": -25.3, "total with 12 outer waters": -173.4}, "species": [{"species": "[Cu(OH)₃(H₂O)]", "spin": "singlet", "spins_tried": ["singlet", "triplet"], "coordination_number": 4, "shape": "square planar", "opposite_each_other": ["H₂O and OH", "OH and OH"], "bonds_to_the_centre": [{"donor": "OH", "B3LYP-D4_lengths_Å": [1.803, 1.816, 1.821], "ωB97M-V_bond_orders": [0.49, 0.4, 0.41]}, {"donor": "H₂O", "B3LYP-D4_lengths_Å": [1.941], "ωB97M-V_bond_orders": [0.19]}], "ωB97M-V_charges_e": {"Cu": 1.55, "OH, on average": -0.57, "H₂O": 0.15}, "most_positive_proton": {"on": "O", "ωB97M-V_charge_e": 0.45, "B3LYP-D4_bond_length_Å": 0.974}, "ωB97M-V_levels_eV": {"highest filled": -10.681, "lowest empty": -1.955}, "ωB97M-V_dipole_D": 4.0, "ωB97M-V_SMD_solvation_energy_kJ_per_mol": -95.6, "B3LYP-D4_zero_point_energy_kJ_per_mol": 172.2, "symmetry_number": 2, "searched": {"relaxations by the learned potential": 660, "constitutions ranked by DFT": 29, "forms that DFT began to relax": 22}, "other_forms": [{"form": "[Cu(OH)₃(H₂O)₂]", "spin": "singlet", "shape": "square pyramidal", "donors": {"OH": 3, "H₂O": 2}, "free_energy_above_it_with_no_outer_waters_kJ_per_mol": {"ωB97M-V": 4.1, "PBE0-D3(BJ)": 6.6, "r²SCAN-D4": 2.5, "LC-ωPBE-D3(BJ)": 7.9}}, {"form": "[CuO(OH)(H₂O)₃]", "spin": "triplet", "shape": "square pyramidal", "donors": {"H₂O": 3, "OH": 1, "O": 1}, "free_energy_above_it_with_no_outer_waters_kJ_per_mol": {"ωB97M-V": 24.8, "PBE0-D3(BJ)": 39.7, "r²SCAN-D4": 91.0, "LC-ωPBE-D3(BJ)": 33.9}}], "B3LYP-D4_harmonic_wavenumbers_cm⁻¹": "118 155 190 216 235 240 272 298 361 396 525 560 603 617 737 902 920 1070 1552 3704 3769 3779 3784 3788", "B3LYP-D4_atoms_Å": "Cu 0.000 0.000 0.000; O -0.068 0.910 1.555; O -1.637 0.650 -0.462; O 1.631 -0.733 0.319; O -0.030 -0.990 -1.669; H 0.564 0.491 2.164; H -1.951 1.182 0.287; H 2.125 -0.216 0.975; H 0.859 -1.089 -2.056; H -0.590 -0.565 -2.344", "its_clusters_with_outer_waters": [{"hydrogen_bonds_given_to_the_outer_waters": 3, "hydrogen_bonds_taken_from_them": 3, "ωB97M-V_charge_on_them_e": 0.03, "B3LYP-D4_bonds_to_the_centre_Å": {"OH": [1.807, 1.821, 1.832], "H₂O": [1.91]}, "ωB97M-V_chemical_potential_less_that_with_no_outer_waters_kJ_per_mol": -14.3}, {"hydrogen_bonds_given_to_the_outer_waters": 4, "hydrogen_bonds_taken_from_them": 5, "ωB97M-V_charge_on_them_e": -0.02, "B3LYP-D4_bonds_to_the_centre_Å": {"OH": [1.81, 1.823, 1.84], "H₂O": [1.906]}, "ωB97M-V_chemical_potential_less_that_with_no_outer_waters_kJ_per_mol": -5.9}], "the_first_cluster's_B3LYP-D4_atoms_Å": "Cu 0.000 0.000 0.000; O 0.051 0.432 1.754; O -1.799 -0.311 0.153; O 1.766 0.330 -0.297; O -0.122 -0.522 -1.833; H 0.986 0.602 2.015; H -1.990 -0.298 1.105; H 2.231 0.538 0.543; H 0.563 -0.074 -2.358; H -1.027 -0.352 -2.291; O -1.082 2.976 1.675; H -0.690 2.075 1.770; H -1.746 2.862 0.962; O -2.358 -0.153 -3.034; H -3.020 0.105 -2.374; H -2.235 0.657 -3.603; O 2.711 1.004 2.225; H 3.290 0.518 2.831; H 2.888 1.972 2.370; O -1.974 2.113 -4.419; H -1.503 2.620 -3.704; H -1.389 2.115 -5.212; O 2.990 3.673 2.485; H 2.320 3.960 1.805; H 3.838 4.015 2.167; O -0.919 3.364 -2.291; H -0.002 3.098 -2.060; H -1.502 2.941 -1.614; O -2.668 2.212 -0.507; H -2.441 1.266 -0.333; H -3.563 2.211 -0.926; O 1.682 2.704 -1.550; H 2.442 2.816 -2.139; H 1.779 1.803 -1.131; O -5.123 2.230 -1.748; H -4.973 2.405 -2.712; H -5.549 1.360 -1.713; O -4.596 2.823 -4.368; H -3.642 2.577 -4.477; H -5.076 2.264 -4.997; O -0.379 2.064 -6.682; H -0.200 2.955 -7.024; H 0.500 1.694 -6.503; O 1.103 4.316 0.662; H 0.291 3.865 1.004; H 1.348 3.806 -0.143"}, {"species": "[Cu(OH)₃(H₂O)]⁻", "spin": "doublet", "spins_tried": ["doublet"], "ωB97M-V_⟨S²⟩": 0.753, "coordination_number": 4, "shape": "square planar", "opposite_each_other": ["H₂O and OH", "OH and OH"], "bonds_to_the_centre": [{"donor": "OH", "B3LYP-D4_lengths_Å": [1.918, 1.922, 1.943], "ωB97M-V_bond_orders": [0.28, 0.27, 0.3]}, {"donor": "H₂O", "B3LYP-D4_lengths_Å": [2.138], "ωB97M-V_bond_orders": [0.12]}], "ωB97M-V_charges_e": {"Cu": 1.37, "H₂O": 0.07, "OH, on average": -0.81}, "ωB97M-V_spin_on_the_centre": 0.69, "most_positive_proton": {"on": "O", "ωB97M-V_charge_e": 0.428, "B3LYP-D4_bond_length_Å": 0.971}, "ωB97M-V_levels_eV": {"highest filled": -8.86, "lowest empty": 0.6}, "ωB97M-V_dipole_D": 5.6, "ωB97M-V_SMD_solvation_energy_kJ_per_mol": -347.3, "B3LYP-D4_zero_point_energy_kJ_per_mol": 161.7, "symmetry_number": 2, "searched": {"relaxations by the learned potential": 528, "constitutions ranked by DFT": 12, "forms that DFT began to relax": 18}, "other_forms": [{"form": "[Cu(OH)₃]⁻", "spin": "doublet", "shape": "T-shaped", "donors": {"OH": 3}, "free_energy_above_it_with_no_outer_waters_kJ_per_mol": {"ωB97M-V": 1.7, "PBE0-D3(BJ)": -3.5, "r²SCAN-D4": 3.6, "LC-ωPBE-D3(BJ)": -4.7}}], "B3LYP-D4_harmonic_wavenumbers_cm⁻¹": "47 109 178 183 198 209 231 234 249 270 403 407 465 492 532 684 731 822 1557 3752 3804 3818 3819 3833", "B3LYP-D4_atoms_Å": "Cu 0.000 0.000 0.000; O 0.523 0.757 -1.930; O -0.318 -0.718 1.777; O 0.697 -1.663 -0.666; O -0.689 1.764 0.298; H 0.440 0.075 -2.616; H -0.075 1.474 -2.198; H -0.726 -0.030 2.322; H 0.626 -2.320 0.040; H -1.043 1.846 1.194", "its_clusters_with_outer_waters": [{"its_form_in_this_cluster": {"form": "[Cu(OH)₃(H₂O)₂]⁻", "spin": "doublet", "shape": "square pyramidal", "donors": {"H₂O": 2, "OH": 3}}, "hydrogen_bonds_given_to_the_outer_waters": 4, "hydrogen_bonds_taken_from_them": 6, "ωB97M-V_charge_on_them_e": -0.43, "B3LYP-D4_bonds_to_the_centre_Å": {"OH": [1.956, 1.958, 1.972], "H₂O": [2.099, 2.46]}, "ωB97M-V_chemical_potential_less_that_with_no_outer_waters_kJ_per_mol": -50.3}, {"hydrogen_bonds_given_to_the_outer_waters": 3, "hydrogen_bonds_taken_from_them": 6, "ωB97M-V_charge_on_them_e": -0.46, "B3LYP-D4_bonds_to_the_centre_Å": {"OH": [1.929, 1.94, 1.961], "H₂O": [2.053]}, "ωB97M-V_chemical_potential_less_that_with_no_outer_waters_kJ_per_mol": -34.6}], "the_first_cluster's_B3LYP-D4_atoms_Å": "Cu 0.000 0.000 0.000; O 0.236 0.413 -2.044; O 0.335 -0.368 1.908; O 0.521 -1.833 -0.451; O -0.274 1.920 0.259; H 0.199 -0.444 -2.522; H -0.495 0.946 -2.441; H 0.021 0.349 2.478; H 0.382 -2.422 0.304; H -0.356 2.113 1.204; O -0.029 -2.247 -2.948; H 0.132 -2.250 -1.952; H 0.861 -2.404 -3.331; O -2.391 2.957 -0.867; H -1.569 2.578 -0.408; H -2.255 3.916 -0.889; O 3.576 1.087 -1.718; H 3.360 1.170 -2.659; H 2.999 1.759 -1.267; O 2.720 -2.577 -3.545; H 2.938 -2.213 -2.649; H 3.073 -1.926 -4.170; O -1.916 1.684 -3.165; H -2.169 2.246 -2.380; H -1.764 2.294 -3.902; O 3.023 -0.689 1.855; H 3.174 -1.021 0.950; H 2.038 -0.549 1.900; O 3.094 -1.551 -1.002; H 3.211 -0.601 -1.238; H 2.119 -1.658 -0.779; O 2.054 2.935 -0.424; H 1.873 3.698 -0.992; H 1.146 2.569 -0.173; O -2.808 -2.818 1.187; H -1.973 -2.845 1.726; H -3.522 -2.706 1.833; O -2.577 -1.045 -3.059; H -1.706 -1.483 -3.164; H -2.398 -0.096 -3.232; O -0.418 -2.783 2.446; H -0.133 -1.814 2.328; H -0.353 -2.972 3.393; O -2.396 -0.487 -0.273; H -2.499 -0.735 -1.217; H -2.567 -1.317 0.229"}], "run_times": ["a search by a learned potential (OrbMol-v2, with a cheap continuum), with single points by B3LYP-D4 in C-PCM water in PySCF, 5 runs (3 to 13 atoms): 18 to 187 s each on 8 vCPUs (AMD EPYC).", "relaxation of the likeliest forms by B3LYP-D4 in C-PCM water, in PySCF, 4 runs (3 to 13 atoms): 17 to 809 s each on 4 vCPUs (AMD EPYC).", "a search by a learned potential (OrbMol-v2, with a cheap continuum), with single points and forces by B3LYP-D4 in C-PCM water in PySCF, 3 runs (13 to 16 atoms): 86 to 413 s each on 8 vCPUs (AMD EPYC, Intel Xeon).", "relaxation of the likeliest forms by B3LYP-D4 in C-PCM water, in PySCF, 5 runs (13 to 16 atoms): 302 to 774 s each on 8 vCPUs (AMD EPYC).", "vibrations by B3LYP-D4 in C-PCM water, in PySCF, 6 runs (2 to 13 atoms): 5 to 426 s each on 4 vCPUs (AMD EPYC).", "def2-TZVPD single points in PySCF, in four functionals in SMD water, and in ωB97M-V also in C-PCM and a vacuum, 15 runs (2 to 16 atoms): 5 to 609 s each on 4 vCPUs (AMD EPYC, Intel Xeon).", "vibrations by B3LYP-D4 in C-PCM water, in PySCF (13 atoms): 166 s on 16 vCPUs (AMD EPYC).", "a search of outer waters by a learned potential (OrbMol-v2, with a cheap continuum), 8 runs (46 to 49 atoms): 386 to 749 s each on 32 vCPUs (AMD EPYC, Intel Xeon).", "relaxation with outer waters by B3LYP-D4 in C-PCM water, in PySCF, 12 runs (46 to 49 atoms): 704 to 2,589 s each on 16 vCPUs (AMD EPYC, Intel Xeon).", "def2-TZVPD single points in PySCF, in three functionals in SMD water, 8 runs (46 to 49 atoms): 870 to 1,759 s each on 16 vCPUs (AMD EPYC, Intel Xeon).", "vibrations with outer waters by B3LYP-D4 in C-PCM water, in PySCF, 6 runs (46 atoms): 1,203 to 4,067 s each on 32 vCPUs (AMD EPYC, Intel Xeon).", "a search by a learned potential (OrbMol-v2, with a cheap continuum and a closed-shell stand-in for the centre), with single points by B3LYP-D4 in C-PCM water in PySCF (7 atoms): 64 s on 8 vCPUs (AMD EPYC).", "a search by a learned potential (OrbMol-v2, with a cheap continuum and a closed-shell stand-in for the centre), with single points and forces by B3LYP-D4 in C-PCM water in PySCF (16 atoms): 144 s on 8 vCPUs (Intel Xeon).", "a search for forms with more bound waters by a learned potential (OrbMol-v2, with a cheap continuum), with single points by B3LYP-D4 in C-PCM water in PySCF (16 atoms): 61 s on 8 vCPUs (AMD EPYC).", "a search of outer waters by a learned potential (OrbMol-v2, with a cheap continuum), with a closed-shell stand-in for the centre, 4 runs (46 to 49 atoms): 1,014 to 1,669 s each on 32 vCPUs (AMD EPYC).", "relaxation by B3LYP-D4 in C-PCM water, in PySCF (2 atoms): 17 s on 4 vCPUs (AMD EPYC)."]}